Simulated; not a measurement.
{"title": "Infrared bands before and after a step. Ligand exchange on a hydrogen-ended face, on diamond(111), with one H on each top C atom: SiMe₃(NMe₂) binds at C–H and loses NMe₂ as HNMe₂", "sort": "ligand exchange on a hydrogen-ended face", "process": "Steps of this sort occur in an inhibitor's adsorption for area-selective deposition. These molecules and this surface are one of many combinations that were calculated for comparison, and need not be a working process.", "equation": "C–H* + SiMe₃(NMe₂) → C–SiMe₃* + HNMe₂", "notation": "A star marks what is bound to the surface. Me is methyl and NMe₂ is dimethylamido.", "surface": "diamond(111), with one H on each top C atom", "molecules": ["SiMe₃(NMe₂), (dimethylamino)trimethylsilane (DMATMS)", "HNMe₂, dimethylamine"], "series": [{"series": "on several surfaces: SiMe₃(NMe₂) binds at X–H and loses NMe₂ as HNMe₂", "what_changes": "the surface", "here": "diamond(111), with one H on each top C atom"}], "method": {"structures": "The slab was cut from the bulk crystal, with 3 bilayers and an H-capped back. The lowest bilayer and its H are held. The cell has r²SCAN+rVV10's own lattice constants. A learned potential (or in a few steps a rule) proposed the step's product, and r²SCAN+rVV10 in our DFT code relaxed it and the surface before the step. Lower forms may exist. The periodic cell is 10.06 by 10.06 Å at 120°, with about 10 Å of vacuum along z. For this record each method relaxed all but the 48 held atoms again, in that same cell, by our quasi-Newton optimiser on VASP's forces, to 0.015 eV/Å unless a doubt says otherwise.", "dft": "Plane-wave PAW DFT in VASP 6.6.1, with a cutoff of 520 eV, a 2×2 mesh of k-points shifted from Γ by 0.5 and 0.5 of a step, Gaussian smearing of 0.01 eV, a dipole correction, and no spin unless a note says so. A value is r²SCAN+rVV10's unless it names another method.", "vibrations": "Each method's force constants are from central differences of its forces, at ±0.03 Å, or ±0.015 Å for an H on C, N, O, F or another H. Only the atoms whose positions are listed move: the added and the reacting groups, some other groups whose bond to H the step stretches, shortens or turns, and some of the atoms that hold them. The others are held in place, and atoms that a translation of the slab relates share their constants.", "bands": "A band gathers nearby modes with one assignment, and gives their summed intensity and their mean wavenumber, weighted by the intensities of r²SCAN+rVV10's modes. Another method's modes, and those with every moving H replaced by D, are matched by overlap, and left out where that is poor. Modes under 300 cm⁻¹ aren't given, nor the slab's own, nor most that are dark because like groups move out of phase. A band's coupling is the kinetic energy that the held neighbours would have as free masses, as a share of its own. It's stated from 4%, where the band is less sure, and the band is left out from 8%, or from 30% for a ligand's own motion. Some that are given still lie among the slab's own phonons, and would mix with them.", "assignments": "Our code makes the assignments, by each bond's share of the potential energy and the bends' kinetic energies. Shares are rough for bends, and for bonds in a ring or a bridge, so a name with a share under half is unsure too. “On” lists a group's bonded neighbours, and a dash says nothing of a bond's order. Symmetric and antisymmetric compare a bridge's bonds to like atoms, and otherwise the like bonds of the atom that is named first. A skeletal bend changes the directions of the named atom's bonds to heavy atoms. Its share is scaled down above 1100 cm⁻¹, where such motion is mostly recoil. A force constant is the Cartesian one between the bond's two atoms, along the bond, and not a valence one.", "intensities": "An intensity is the usual double-harmonic one, per mole of cells, for only the named directions of the field. The normal one is from the slope of the whole cell's dipole, so it includes the slab's screening, and is that for a field in the vacuum. That slope is found from the forces in fields of ±0.1 V/Å. The in-plane one sums both directions, from PBEsol's Born charges by perturbation theory, with no dipole correction. These are rough on so few k-points, and what their sum misses zero by is taken off the slab's own heavy atoms. ", "anharmonicity": "“With anharmonicity” is an estimate for stretches of H, which takes each bond as a Morse oscillator whose exponent is from DFT's forces at ±0.06 Å, with one exponent for all of a carbon's H. It's rough for hydrogen-bonded groups."}, "known_errors": ["Against 31 measured bands of groups on semiconductors, r²SCAN+rVV10's wavenumbers (with anharmonicity for stretches of H, and otherwise harmonic) are a median 0.6% off, or 12 cm⁻¹, with 12 too high. 30 are within 6%, and the worst is 7% off. Of 23 differences of 20 cm⁻¹ or more between like bands, 23 have the right sign, and their median error is 30%. That passed our marks, which were a median of 2.5%, nine in ten within 6%, four signs in five, and differences to 50%.", "Intensities weren't checked on surfaces. In 21 measured bands of 8 small gases, r²SCAN+rVV10's are a median 18% off, and lie between 0.7 and 1.6 times the measured ones, which are themselves unsure by 10 to 20%.", "The former's intensities of over 10 km/mol changed by a median of under 1% (at most 87%).", "The former's intensities of over 10 km/mol changed by a median 3% (at most 25%).", "Wavenumbers are unscaled, and are for this one structure at rest, with its periodic images moving in phase. Overtones, Fermi resonances, line widths, temperature, other conformers and sites, and coupling to groups that are held are all left out."], "before_the_step": {"moving_atoms": "C₄H₄", "modes_given": "12 of 24", "bands": [{"assignment": "C–H stretch of CH on three C", "at": "C83 C90 C95 C96", "modes": 4, "harmonic_per_cm": {"r²SCAN+rVV10": 2926, "rev-vdW-DF2": 2844, "PBEsol": 2864}, "range_per_cm": [2915, 2926], "with_anharmonicity_per_cm": 2790, "harmonic_with_D_per_cm": 2151, "normal_intensity_km_per_mol": {"r²SCAN+rVV10": 59, "rev-vdW-DF2": 52, "PBEsol": 51}, "in_plane_intensity_km_per_mol": {"PBEsol": 0.0}, "bond_Å": {"r²SCAN+rVV10": 1.106, "rev-vdW-DF2": 1.115, "PBEsol": 1.116}, "force_constant_eV_per_Å2": 26.5}, {"assignment": "bend of CH on three C", "at": "C83 C90 C95 C96", "mixed_with": "motion of the slab's own bonds (7%)", "modes": 8, "harmonic_per_cm": {"r²SCAN+rVV10": 1256, "rev-vdW-DF2": 1223, "PBEsol": 1201}, "range_per_cm": [1247, 1281], "harmonic_with_D_per_cm": 1050, "normal_intensity_km_per_mol": {"r²SCAN+rVV10": 0.0, "rev-vdW-DF2": 0.0, "PBEsol": 0.0}}], "agreement": "rev-vdW-DF2's wavenumbers lie a mean 2.7% below r²SCAN+rVV10's. PBEsol's wavenumbers lie a mean 3.2% below r²SCAN+rVV10's.", "positions_Å": "C83 3.77 0.73 10.45; C90 0.00 -1.45 10.45; C95 1.26 0.73 10.45; C96 0.00 2.90 10.45; H115 3.77 0.73 11.56; H122 0.00 -1.45 11.56; H127 1.26 0.73 11.56; H128 0.00 2.90 11.56"}, "after_the_step": {"moving_atoms": "SiC₇H₁₂", "modes_given": "37 of 60", "bands": [{"assignment": "C–H stretch of CH on three C", "at": "C83 C90 C96", "modes": 3, "harmonic_per_cm": {"r²SCAN+rVV10": 3131, "rev-vdW-DF2": 3046, "PBEsol": 3026}, "with_anharmonicity_per_cm": 3012, "harmonic_with_D_per_cm": 2297, "normal_intensity_km_per_mol": {"r²SCAN+rVV10": 0.1, "rev-vdW-DF2": 0.0, "PBEsol": 5.0}, "in_plane_intensity_km_per_mol": {"PBEsol": 44}, "bond_Å": {"r²SCAN+rVV10": 1.089, "rev-vdW-DF2": 1.098, "PBEsol": 1.102}, "force_constant_eV_per_Å2": 29.8}, {"assignment": "antisymmetric C–H stretch of CH₃ on Si", "at": "C130 C134 C138", "modes": 6, "harmonic_per_cm": {"r²SCAN+rVV10": 3084, "rev-vdW-DF2": 2999, "PBEsol": 3021}, "range_per_cm": [3073, 3104], "by_field_per_cm": {"normal": 3080, "in_plane": 3086}, "with_anharmonicity_per_cm": 2955, "harmonic_with_D_per_cm": 2278, "normal_intensity_km_per_mol": {"r²SCAN+rVV10": 31, "rev-vdW-DF2": 30, "PBEsol": 17}, "in_plane_intensity_km_per_mol": {"PBEsol": 56}, "bond_Å": {"r²SCAN+rVV10": 1.094, "rev-vdW-DF2": 1.103, "PBEsol": 1.104}, "force_constant_eV_per_Å2": 30.0}, {"assignment": "symmetric C–H stretch of CH₃ on Si", "at": "C130 C134 C138", "modes": 3, "harmonic_per_cm": {"r²SCAN+rVV10": 3003, "rev-vdW-DF2": 2924, "PBEsol": 2934}, "range_per_cm": [2999, 3004], "by_field_per_cm": {"normal": 3004, "in_plane": 2999}, "with_anharmonicity_per_cm": 2873, "harmonic_with_D_per_cm": 2158, "normal_intensity_km_per_mol": {"r²SCAN+rVV10": 17, "rev-vdW-DF2": 16, "PBEsol": 16}, "in_plane_intensity_km_per_mol": {"PBEsol": 6.7}, "bond_Å": {"r²SCAN+rVV10": 1.095, "rev-vdW-DF2": 1.104, "PBEsol": 1.105}, "force_constant_eV_per_Å2": 29.7}, {"assignment": "antisymmetric deformation of CH₃ on Si", "at": "C130 C134 C138", "modes": 6, "harmonic_per_cm": {"r²SCAN+rVV10": 1457, "rev-vdW-DF2": 1417, "PBEsol": 1389}, "range_per_cm": [1444, 1470], "by_field_per_cm": {"normal": 1470, "in_plane": 1450}, "harmonic_with_D_per_cm": 1051, "normal_intensity_km_per_mol": {"r²SCAN+rVV10": 5.3, "rev-vdW-DF2": 5.0, "PBEsol": 6.4}, "in_plane_intensity_km_per_mol": {"PBEsol": 9.2}}, {"assignment": "bend of CH on three C", "at": "C83 C90 C96", "share_percent": 71, "mixed_with": "umbrella of CH₃ on Si (22%)", "modes": 7, "harmonic_per_cm": {"r²SCAN+rVV10": 1270, "rev-vdW-DF2": 1238, "PBEsol": 1213}, "range_per_cm": [1261, 1280], "by_field_per_cm": {"normal": 1275, "in_plane": 1268}, "harmonic_with_D_per_cm": 1062}, {"assignment": "umbrella of CH₃ on Si", "at": "C130 C134 C138", "share_percent": 64, "mixed_with": "bend of CH on three C (33%)", "modes": 2, "harmonic_per_cm": {"r²SCAN+rVV10": 1269, "rev-vdW-DF2": 1242, "PBEsol": 1212}, "range_per_cm": [1261, 1285], "by_field_per_cm": {"normal": 1285, "in_plane": 1261}}, {"assignment": "rock of CH₃ on Si", "at": "C130 C134 C138", "share_percent": 68, "mixed_with": "motion of the slab's own bonds (29%)", "coupling_percent": 8, "modes": 3, "harmonic_per_cm": {"r²SCAN+rVV10": 856, "rev-vdW-DF2": 835, "PBEsol": 821}, "range_per_cm": [843, 879], "by_field_per_cm": {"normal": 879, "in_plane": 844}}, {"assignment": "rock of CH₃ on Si", "at": "C130 C134 C138", "share_percent": 80, "modes": 2, "harmonic_per_cm": {"r²SCAN+rVV10": 778, "rev-vdW-DF2": 759, "PBEsol": 743}, "normal_intensity_km_per_mol": {"r²SCAN+rVV10": 0.0, "rev-vdW-DF2": 0.0, "PBEsol": 0.0}}, {"assignment": "antisymmetric Si–C stretch of CH₃ on Si", "at": "C130 C134 C138", "modes": 2, "harmonic_per_cm": {"r²SCAN+rVV10": 661, "rev-vdW-DF2": 641, "PBEsol": 644}, "harmonic_with_D_per_cm": 553, "normal_intensity_km_per_mol": {"r²SCAN+rVV10": 0.0, "rev-vdW-DF2": 0.0, "PBEsol": 0.0}, "bond_Å": {"r²SCAN+rVV10": 1.897, "rev-vdW-DF2": 1.91, "PBEsol": 1.902}, "force_constant_eV_per_Å2": 12.7}, {"assignment": "symmetric Si–C stretch of CH₃ on Si", "at": "C130 C134 C138", "modes": 1, "harmonic_per_cm": {"r²SCAN+rVV10": 643, "rev-vdW-DF2": 620, "PBEsol": 630}, "harmonic_with_D_per_cm": 583, "in_plane_intensity_km_per_mol": {"PBEsol": 0.0}, "bond_Å": {"r²SCAN+rVV10": 1.897, "rev-vdW-DF2": 1.91, "PBEsol": 1.902}, "force_constant_eV_per_Å2": 12.7}, {"assignment": "torsion of CH₃ on Si", "at": "C130 C134 C138", "coupling_percent": 4, "modes": 2, "harmonic_per_cm": {"r²SCAN+rVV10": 340, "rev-vdW-DF2": 324, "PBEsol": 319}, "harmonic_with_D_per_cm": 250, "normal_intensity_km_per_mol": {"r²SCAN+rVV10": 0.0, "rev-vdW-DF2": 0.0, "PBEsol": 0.0}, "in_plane_intensity_km_per_mol": {"PBEsol": 0.2}}], "strongest_left_out_for_their_coupling": ["skeletal bend at Si on four C"], "agreement": "rev-vdW-DF2's wavenumbers lie a mean 2.9% below r²SCAN+rVV10's, and it agrees on the order of 9 of 9 pairs of bands 20 to 200 cm⁻¹ apart. PBEsol's wavenumbers lie a mean 3.7% below r²SCAN+rVV10's, and it agrees on the order of 9 of 9 pairs of bands 20 to 200 cm⁻¹ apart.", "positions_Å": "C83 3.79 0.72 10.44; C90 -0.01 -1.46 10.44; C95 1.26 0.73 10.56; C96 -0.01 2.92 10.44; H115 3.84 0.71 11.53; H122 -0.04 -1.50 11.53; H128 -0.02 2.97 11.53; Si129 1.26 0.73 12.62; C130 0.32 2.11 13.52; H131 -0.75 2.18 13.28; H132 0.39 1.86 14.58; H133 0.76 3.10 13.39; C134 0.53 -0.78 13.52; H135 0.71 -0.59 14.58; H136 1.00 -1.74 13.28; H137 -0.55 -0.90 13.39; C138 2.93 0.85 13.52; H139 3.57 -0.03 13.39; H140 2.67 0.91 14.58; H141 3.52 1.74 13.28"}, "difference_spectrum": {"about": "r²SCAN+rVV10's harmonic spectrum of the moving groups alone, after the step less before, for a field along the normal, with Gaussian lines 20 cm⁻¹ wide at half height. These are its largest peaks above 1040 cm⁻¹ that come from the bands given, each as the km/mol of one line of the same height. A band that only shifts makes a loss beside a gain, though one of the two can be too low or too weak to be listed. Gases aren't included. Nor are any groups that were held, whose intensities can change by as much or more, as an adsorbate screens or turns them.", "peaks": [{"per_cm": 3079, "gain": 30, "mostly": "antisymmetric C–H stretch of CH₃ on Si"}, {"per_cm": 3004, "mostly": "symmetric C–H stretch of CH₃ on Si"}, {"per_cm": 2926, "loss": 57, "mostly": "C–H stretch of CH on three C"}, {"per_cm": 1470, "gain": 5.2, "mostly": "antisymmetric deformation of CH₃ on Si"}, {"per_cm": 1278, "mostly": "bend of CH on three C"}], "held_groups": "By PBEsol's forces in fields of ±0.1 V/Å, and with each bond as a local mode, the held bonds' stretches' summed normal intensity goes from 153 to 119 km/mol for 12 C–H."}, "run_times": ["r²SCAN+rVV10 relaxation in VASP, after a rough warm-up in PBEsol, 2 runs (128 to 140 atoms): 728 to 909 s each on 32 vCPUs (AMD EPYC, Intel Xeon).", "r²SCAN+rVV10 force constants and dipole derivatives by finite differences in VASP, after a rough warm-up in PBEsol, 6 runs (128 to 140 atoms): 2,580 to 7,081 s each on 32 vCPUs (AMD EPYC, Intel Xeon).", "r²SCAN+rVV10 forces in two fields along the normal in VASP, after a rough warm-up in PBEsol, 2 runs (128 to 140 atoms): 583 to 789 s each on 32 vCPUs (AMD EPYC, Intel Xeon).", "rev-vdW-DF2 relaxation in VASP, after a rough warm-up in PBEsol, 2 runs (128 to 140 atoms): 620 to 688 s each on 16 vCPUs (AMD EPYC).", "rev-vdW-DF2 force constants and dipole derivatives by finite differences in VASP, after a rough warm-up in PBEsol, 4 runs (128 to 140 atoms): 2,037 to 9,159 s each on 16 vCPUs (AMD EPYC).", "rev-vdW-DF2 forces in two fields along the normal in VASP, after a rough warm-up in PBEsol, 2 runs (128 to 140 atoms): 566 to 841 s each on 16 vCPUs (AMD EPYC).", "PBEsol relaxation in VASP, after a rough warm-up in PBEsol, 2 runs (128 to 140 atoms): 363 to 614 s each on 16 vCPUs (AMD EPYC, Intel Xeon).", "PBEsol force constants and dipole derivatives by finite differences in VASP, after a rough warm-up in PBEsol, 4 runs (128 to 140 atoms): 1,456 to 6,432 s each on 16 vCPUs (AMD EPYC).", "PBEsol Born charges by perturbation theory in VASP, after a rough warm-up in PBEsol, 2 runs (128 to 140 atoms): 1,672 to 1,816 s each on 16 vCPUs (AMD EPYC).", "PBEsol forces in two fields along the normal in VASP, after a rough warm-up in PBEsol, 2 runs (128 to 140 atoms): 400 to 617 s each on 16 vCPUs (AMD EPYC, Intel Xeon)."]}